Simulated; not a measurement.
{"step": "HCOOH* → HCO* + OH*", "covered_by": "Cl*, 8 in the cell, or 7.8 a nm²", "face": "Ir(111)", "about": "Part of a network of reactions for the thermal atomic layer deposition of Ir on itself. The slab was cut from the crystal at rev-vdW-DF2's lattice (a = 3.859 Å), and is 11.1 Å thick, with its lowest 67% of atoms held. In rev-vdW-DF2's tests of this slab with Cl, CO and an adatom, a finer k-mesh than the energies' moved an energy of adsorption by up to 0.02 eV (1.0%), a wider cell (where the site was the same) by 0.05 eV (2.3%), and more held layers by 0.06 eV (2.9%), where the percentages are of those energies' mean size.", "method": "Plane-wave PAW DFT in our DFT code. rev-vdW-DF2 made the structures and vibrations, from starts that learned potentials proposed, and r²SCAN+rVV10, optB88-vdW and RPBE are single points on those structures. optB88-vdW is close kin to rev-vdW-DF2, so their agreement shows little. RPBE has no dispersion, so it binds large fragments too weakly, to the slab and to each other. A star marks what is adsorbed. Energies are electronic, with no zero-point energy unless they say so. PET-MAD ran with D3 dispersion. The slab is Ir96, with its lowest 64 atoms held, in a cell of 1.03 nm² by 27.5 Å, with a dipole correction. Its k-mesh is 2×2 shifted for structures and 3×3 shifted for energies, which are extrapolated from a Gaussian smearing of 0.2 eV. Each energy had a search for lower electronic states. rev-vdW-DF2's also tested for a magnet, and the other methods have spin only where it found one. In a bond or a structure the slab's atoms are marked (s) and the layer's (l), and z is from the slab's highest atom under the layer alone. Atoms count as bonded within 1.22 times the sum of their covalent radii plus 0.1 Å, and hollows of different stacking aren't told apart. Wavenumbers are with the slab held still, so by the reduced mass the stretch of a bond to one of its atoms is too low, by up to about half where that atom is much the lighter. The layer is held still too, so the stretch of a heavy atom's bond to one of its light atoms can be several times too low. The layer's copies are spectators, and whatever the equation names is added to them. Every structure has that same count, which stay whole on the slab but are arranged anew, and its energy is taken against the layer alone, as its own search arranged it, which needn't be the lowest way. What is added can squeeze the spectators into the rest of a small cell, which can cost more than on a wide face at this coverage. Only a metal atom that is added, bare or in a complex, may bond to spectators, and not if one of its ligands is their like. Any other bond to one counts as another species, and so as another step. Whether such a layer would form, or last at a process's temperature, isn't tested here. Each reactant and product is at its lowest found, in a cell of its own with the whole layer.", "the_layer_alone_in_rev-vdW-DF2": {"copies_by_their_bonds": {"Cl to 1 Ir": 4, "Cl to 3 Ir": 4}}, "search": "The learned potential PET-MAD began 18 scans and 40 guesses with the bonds half made, tried tops in 64 further arrangements of the spectators, and refined the lowest. DFT tried 3 of its lowest paths, and a lower one may exist. Moves between sites, of the spectators too, are taken to be faster than the step.", "known_errors": ["Against 15 barriers of small molecules on Ru, Rh, Ir and NiAl, derived from measurements (three are those of functionals that match molecular beams, one of them RPBE), the mean absolute error was 0.41 eV (46% of the mean size) in rev-vdW-DF2, 0.50 (55%) in r²SCAN+rVV10, 0.35 (39%) in optB88-vdW and 0.16 (18%) in RPBE. On average rev-vdW-DF2 put the 7 from the gas 0.56 eV (77%) too low, the 5 splittings on the surface 0.29 eV (31%) too low and the 3 recombinations 0.28 eV (22%) too high. In rev-vdW-DF2, 29 differences between them of over 0.2 eV (0.87 on average) were 58% off, and 86% had the right sign. So rev-vdW-DF2 missed our pass mark (0.2 eV and 25%, with differences under 50% off and 85% right in sign). RPBE met it. Trends between faces are barely tested. No measured case had a halogen, a precursor or a large ligand, or was on Mo or a silicide.", "That check is of clean faces. Among spectators only two values were checked, water's binding among O on Ru and CO's barrier to burning among O on Rh (with 0.44 of a layer, against the measured 0.5), and the mean absolute error was 0.18 eV (20% of the mean size) in rev-vdW-DF2, 0.33 (37%) in r²SCAN+rVV10, 0.18 (21%) in optB88-vdW and 0.27 (30%) in RPBE. These are too few for a pass.", "A lower arrangement may exist. A fragment that is no step's reactant has seldom had such a start.", "Of 161 random states and tops on covered faces, a search twice as long from another seed found one lower by over 0.1 eV for 29 (18%), by 1.12 eV at most, and only a higher one for 25. It found one for 1 of the 2 that had none.", "In 14 random cases with no spin in the narrower cells, VASP's r²SCAN+rVV10 gave the saddles' heights over their two ends within 0.008 eV of this program's on average (1.0% of their mean size), and 0.04 eV at worst."], "outcome": "The top is a saddle that was converged on DFT's forces, with a negative curvature along its mode. DFT relaxations from its two sides gave the structures before and after it. Those could stop at 0.05 eV/Å, so either may be a shelf and no true minimum.", "top_above_the_reactants_eV": {"covered": {"rev-vdW-DF2": 1.06, "r²SCAN+rVV10": 0.99, "optB88-vdW": 1.08, "RPBE": 2.16, "range": "1.17 eV, 88% of their mean size (0.09 eV without RPBE)"}, "clean": {"rev-vdW-DF2": 0.39, "r²SCAN+rVV10": 0.32, "optB88-vdW": 0.39, "RPBE": 0.68}}, "top_above_the_free_molecule_eV": {"covered": {"rev-vdW-DF2": 0.77, "r²SCAN+rVV10": 0.64, "optB88-vdW": 0.72, "RPBE": 2.22, "range": "1.58 eV, 145% of their mean size (0.13 eV without RPBE)", "signs": "agree"}, "clean": {"rev-vdW-DF2": -0.35, "r²SCAN+rVV10": -0.65, "optB88-vdW": -0.37, "RPBE": 0.62}}, "top_above_the_products_eV": {"covered": {"rev-vdW-DF2": 0.37, "r²SCAN+rVV10": 0.37, "optB88-vdW": 0.45, "RPBE": 0.65, "range": "0.28 eV, 61% of their mean size (0.08 eV without RPBE)"}, "clean": {"rev-vdW-DF2": 0.27, "r²SCAN+rVV10": 0.32, "optB88-vdW": 0.27, "RPBE": 0.3}}, "reaction_energy_eV": {"covered": {"rev-vdW-DF2": 0.69, "r²SCAN+rVV10": 0.62, "optB88-vdW": 0.63, "RPBE": 1.51, "range": "0.89 eV, 103% of their mean size (0.07 eV without RPBE)", "signs": "agree"}, "clean": {"rev-vdW-DF2": 0.11, "r²SCAN+rVV10": 0.0, "optB88-vdW": 0.12, "RPBE": 0.38}}, "rise_of_the_top_from_the_clean_face_eV": {"rev-vdW-DF2": 1.12, "r²SCAN+rVV10": 1.28, "optB88-vdW": 1.09, "RPBE": 1.6, "range": "0.51 eV, 40% of their mean size (0.19 eV without RPBE)", "signs": "agree"}, "rates": {"about": "By transition-state theory, at kT/h over the highest in free energy of the top and the two sides, with no tunnelling, diffusion or count of equivalent paths. Where two fragments meet, a constant is per site, and is to be multiplied by both coverages. The adsorbate's atoms vibrate harmonically on a rigid slab, with imaginary modes and those under 50 cm⁻¹ raised to that, which understates the entropy of what is loosely bound. They leave out the layer's own vibrations and the entropy of its arrangements.", "°C": [200, 300, 400], "forward": {"rev-vdW-DF2_zero_point_change_to_the_top_eV": -0.05, "rev-vdW-DF2_prefactor_over_the_top_at_300_°C_per_s": "1.4e+10", "log10_rate_constant_per_s": {"rev-vdW-DF2": [-0.5, 1.3, 2.6], "r²SCAN+rVV10": [0.2, 1.9, 3.2], "optB88-vdW": [-0.7, 1.2, 2.5], "RPBE": [-12.3, -8.4, -5.6], "range": [12.5, 10.3, 8.8], "range_without_RPBE": [0.9, 0.7, 0.7]}}, "backward": {"rev-vdW-DF2_zero_point_change_to_the_top_eV": 0.04, "rev-vdW-DF2_prefactor_over_the_top_at_300_°C_per_s": "5.7e+11", "log10_rate_constant_per_s": {"rev-vdW-DF2": [7.5, 8.2, 8.7], "r²SCAN+rVV10": [7.5, 8.2, 8.7], "optB88-vdW": [6.7, 7.5, 8.1], "RPBE": [4.4, 5.7, 6.6], "range": [3.1, 2.5, 2.1], "range_without_RPBE": [0.8, 0.7, 0.6]}}, "from_the_gas": {"about": "Of an ideal gas that is trapped at every collision, and then either leaves or takes this step, on 15 sites a nm². It assumes a free way to where the path begins, which may be a ready hole in the layer, so the real chance may be orders of magnitude lower.", "collisions_per_site_and_s_at_10_Pa": [12000.0, 11000.0, 10000.0], "log10_chance_per_collision_if_the_way_in_is_free": {"rev-vdW-DF2": [-13.4, -11.9, -10.8], "r²SCAN+rVV10": [-12.0, -10.8, -9.9], "optB88-vdW": [-12.9, -11.5, -10.5], "RPBE": [-28.9, -24.7, -21.7], "range": [16.9, 13.9, 11.8], "range_without_RPBE": [1.4, 1.1, 0.9]}}}, "in_rev-vdW-DF2": {"apart": {"HCOOH*": "it lies clear of the slab", "HCO*": "C to 1 Ir", "OH*": "O to 1 Ir"}, "along_the_path": {"before": {"eV_against_the_top_on_the_structures_mesh": -0.25, "parting_C2–O4_Å": 1.49, "bonded": "O to 1 Ir (×2); C to 1 Ir"}, "top": {"eV_against_the_top_on_the_structures_mesh": 0.0, "parting_C2–O4_Å": 2.04, "bonded": "O to 1 Ir (×2); C to 1 Ir"}, "after": {"eV_against_the_top_on_the_structures_mesh": -0.05, "parting_C2–O4_Å": 2.4, "bonded": "O to 1 Ir (×2); C to 1 Ir"}}, "at_the_top": {"bonds_to_the_slab_Å": {"O1–Ir(s)": [2.12], "C2–Ir(s)": [2.04], "O4–Ir(s)": [2.0]}, "own_bonds_Å": {"O1–C2": 1.27, "C2–H3": 1.1, "O4–H5": 0.99}, "bader_charge_e": -0.49, "bader_charges_e": {"O1": -1.02, "C2": 0.77, "H3": 0.13, "O4": -0.93, "H5": 0.56}, "work_function_eV": {"the_layer_alone": 6.01, "with_it": 5.87}, "wavenumbers_cm-1": "210i 216 244 264 375 397 440 541 596 888 939 1137 1344 2970 3390", "to_the_nearest_spectators_Å": ["H5–Cl(l) 2.21", "O4–Cl(l) 2.78", "H3–Cl(l) 2.83"], "structure_Å": "O1 0.00 0.00 1.95; C2 -1.23 0.30 1.87; H3 -1.85 0.32 2.78; O4 -0.98 2.33 1.90; H5 -0.16 2.64 2.36; Ir(s) 0.63 0.07 -0.07; Ir(s) -2.04 0.14 0.01; Ir(s) -0.72 2.48 -0.07; Cl(l) 0.97 4.54 2.31; Cl(l) -3.21 3.97 1.85; Cl(l) -4.63 0.52 2.29"}}, "notes": ["HCOOH* is bound differently on the clean face (O to 1 Ir), so the two faces' values are of unlike states."], "run_times": ["a search for a fragment's layers with the learned potential PET-MAD (112 atoms): 2,053 s on 16 vCPUs (AMD EPYC).", "anneals by molecular dynamics, and relaxations with a learned potential, and not DFT (104 atoms): 101 s on one shared H100.", "relaxations with a learned potential, and not DFT (104 atoms): 1 s on one shared H100.", "rev-vdW-DF2 relaxation of a slab in our DFT code, 5 runs (104 atoms): 65 to 129 s each on 16 vCPUs (AMD EPYC, Intel Xeon).", "rev-vdW-DF2 single point on a slab in our DFT code, with a search for lower electronic states, 3 runs (104 to 109 atoms): 75 to 1,539 s each on 16 vCPUs (AMD EPYC, Intel Xeon).", "a search for a fragment's poses with the learned potential PET-MAD (101 atoms): 772 s on 16 vCPUs (AMD EPYC).", "a search for a step's saddles with the learned potential PET-MAD, 2 runs (101 to 109 atoms): 1,410 to 2,010 s each on 16 vCPUs (AMD EPYC, Intel Xeon).", "a search for a fragment's poses among spectators with the learned potential PET-MAD (109 atoms): 911 s on 16 vCPUs (Intel Xeon).", "rev-vdW-DF2 search for a saddle and its ends in our DFT code, with the learned potential PET-MAD choosing the steps (109 atoms): 1,050 s on 16 vCPUs (AMD EPYC).", "r²SCAN+rVV10 single point on a slab in our DFT code, with a search for lower electronic states, 2 runs (104 to 109 atoms): 242 to 334 s each on 16 vCPUs (AMD EPYC, Intel Xeon).", "optB88-vdW single point on a slab in our DFT code, with a search for lower electronic states, 2 runs (104 to 109 atoms): 56 to 186 s each on 16 vCPUs (AMD EPYC, Intel Xeon).", "RPBE single point on a slab in our DFT code, with a search for lower electronic states, 2 runs (104 to 109 atoms): 60 to 108 s each on 16 vCPUs (AMD EPYC, Intel Xeon).", "rev-vdW-DF2 force constants of an adsorbate by finite differences in our DFT code (109 atoms): 737 s on 16 vCPUs (AMD EPYC)."]}